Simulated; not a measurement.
{"formula": "TaNi5Rh2", "space_group": "Pbam", "property": "magnetocrystalline anisotropy and orbital moments", "method": {"name": "r²SCAN with spin–orbit coupling, in the projected form, by second variation, summed by tetrahedra, without the spins' canting", "program": "dft", "known_error": "On 20 ferromagnetic metals in our tests, given their measured structures and orders, it had the measured easy direction for 16 and the anisotropy constant within a factor of two for 10, but another order can reverse its sign. r²SCAN has no unique form for spins that can tilt. On 60 random magnets with small cells, in the DFT code but with smearing, older PAW data and coarser k-meshes, the spin–orbit part in its multicollinear form, which we trust less, differed from the projected form's by a median of 21%, and had the other sign for 6."}, "notes": ["The anisotropy field is 2K/M, the magnetic hardness is √(K/μ₀M²), and the bound on the energy product is for a coercivity as large as that field.", "With so heavy an element, second variation can be a third off a self-consistent result.", "The anisotropy is for 0 K, and includes the dipolar energy. We haven't tested the orbital moments against measurements.", "An element's sites are numbered as they come in the structure.", "The remaining notes are on the crystal's structure and ground state.", "r²SCAN can give a metal moments that are too large, or that the real one lacks, and can choose the wrong order."], "values": {"anisotropy_constant_MJ_per_m3": 0.3, "anisotropy_energy_meV_per_magnetic_atom": 0.037, "easy_axis": "a", "hard_axis": "b", "direction_is_clear_of_the_k_point_error": true, "anisotropy_field_T": 1.9, "magnetic_hardness_parameter": 1.56, "bound_on_the_energy_product_kJ_per_m3": 31, "spin_magnetisation_T": 0.39, "orbital_moments_μB": {"spins along a": {"Ta": -0.004, "Ni1": 0.038, "Ni2": 0.061, "Ni3": 0.033, "Rh": 0.016}, "spins along c": {"Ta": -0.005, "Ni1": 0.039, "Ni2": 0.063, "Ni3": 0.031, "Rh": 0.024}}}, "structure": {"cell": {"a": 5.225, "b": 10.458, "c": 3.591}, "sites": [["Ta", "2a", 0, 0, 0], ["Ni", "2c", 0, 0.5, 0], ["Ni", "4g", 0.0072, 0.2485, 0], ["Ni", "4h", 0.2377, 0.6284, 0.5], ["Rh", "4h", 0.249, 0.3724, 0.5]], "relaxed_in": "r²SCAN", "starting_structure": "a calculated one from the Alexandria database"}, "ground_state": {"method": "r²SCAN", "program": "dft", "energy_above_hull_meV_per_atom": 89, "magnetic_order": "ferromagnetic"}, "notes_on_the_results": {"notes": ["Spin–orbit coupling is added to the collinear state by second variation. In r²SCAN the spin moments within atomic spheres are Ta −0.11, Ni1 0.55, Ni2 0.76, Ni3 0.54, Rh 0.32 μB. The magnetic atoms are taken to be those of Ni1, Ni2 and Ni3.", "The easiest direction is a. Spins along c cost 0.0368 meV per magnetic atom more, and along b, the hardest, 0.1080. The barrier between the first two is K = 0.301 MJ/m³, to within about 0.058 from the k-points and how they are summed.", "In meV per magnetic atom, the energy along c less that along a is made of +0.0367 from spin–orbit coupling in second variation with smearing, +0.0005 from removing the smearing and −0.0003 from the dipolar fields between the atoms (without a sample's shape). Half the change in each element's spin–orbit energy is Ta +0.0224, Ni −0.0453, Rh +0.0593. That splits what two elements cause together equally between them, and would add up to the first part if second order were exact.", "Orbital moments are means over a site's atoms, projected on orthogonalised (Löwdin) atomic orbitals, in second variation, and positive where parallel to the atom's spin.", "The dipolar part is summed over the spin density of the run without spin–orbit coupling. It leaves out each atom's field on itself, taking an atom to be all the points that lie nearest to it.", "In its projected form, r²SCAN sees the spin density only along the direction that is being tested, so a tilt of the spins away from that direction has no exchange field. Symmetry lets the spins cant when they lie along some of these directions. The projected form leaves out the energy of that canting, which can exceed the whole anisotropy, and reverse its sign.", "The finest k-mesh has 1,728 points. The directions' energies are summed on it by tetrahedra, which have no smearing but converge more slowly with the k-mesh. The density, the spin and orbital moments and the elements' shares have a Gaussian smearing of 0.1 eV. The PAW data and the cutoff, of 528 eV, are the defaults of the DFT code."]}, "run_times": {"this_property": ["r²SCAN single point (16 atoms, 216 k-points, spin-polarised): 37 s on 8 vCPUs (Intel Xeon).", "NumPy and SciPy, dipolar sum over the spin density: 5 s on 8 vCPUs (Intel Xeon).", "r²SCAN single point with force-theorem magnetic anisotropy, continued from the converged state (16 atoms, 216 k-points, 1,728-point k-mesh for the non-self-consistent bands, spin-polarised): 7.6 min on 8 vCPUs (Intel Xeon).", "Together these used 67 vCPU-minutes."]}}